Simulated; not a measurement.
{"fragment": "RhCl(CO)", "formula": "RhCOCl", "covered_by": "CO*, 6 in the cell, or 6.0 a nm²", "face": "Rh(111)", "about": "Part of a network of reactions for the thermal atomic layer deposition of Rh on itself. The slab was cut from the crystal at rev-vdW-DF2's lattice (a = 3.811 Å), and is 6.6 Å thick, with its lowest 50% of atoms held. In rev-vdW-DF2's tests of this slab with Cl, CO and an adatom, a finer k-mesh than the energies' moved an energy of adsorption by up to 0.01 eV (0.6%), a wider cell (where the site was the same) by 0.04 eV (2.1%), and more held layers by 0.06 eV (3.0%), where the percentages are of those energies' mean size. The clean slab has no moment in rev-vdW-DF2, but r²SCAN+rVV10 has a magnetic state that is 3 meV an atom lower, which isn't used.", "method": "Plane-wave PAW DFT in our DFT code. rev-vdW-DF2 made the structures and vibrations, from starts that learned potentials proposed, and r²SCAN+rVV10, optB88-vdW and RPBE are single points on those structures. optB88-vdW is close kin to rev-vdW-DF2, so their agreement shows little. RPBE has no dispersion, so it binds large fragments too weakly, to the slab and to each other. A star marks what is adsorbed. Energies are electronic, with no zero-point energy unless they say so. PET-MAD ran with D3 dispersion. The slab is Rh64, with its lowest 32 atoms held, in a cell of 1.01 nm² by 22.5 Å, with a dipole correction. Its k-mesh is 2×2 shifted for structures and 3×3 shifted for energies, which are extrapolated from a Gaussian smearing of 0.2 eV. Each energy had a search for lower electronic states. rev-vdW-DF2's also tested for a magnet, and the other methods have spin only where it found one. In a bond or a structure the slab's atoms are marked (s) and the layer's (l), and z is from the slab's highest atom under the layer alone. Atoms count as bonded within 1.22 times the sum of their covalent radii plus 0.1 Å, and hollows of different stacking aren't told apart. Wavenumbers are with the slab held still, so by the reduced mass the stretch of a bond to one of its atoms is too low, by up to about half where that atom is much the lighter. The layer is held still too, so the stretch of a heavy atom's bond to one of its light atoms can be several times too low. The layer's copies are spectators, and whatever the equation names is added to them. Every structure has that same count, which stay whole on the slab but are arranged anew, and its energy is taken against the layer alone, as its own search arranged it, which needn't be the lowest way. What is added can squeeze the spectators into the rest of a small cell, which can cost more than on a wide face at this coverage. Only a metal atom that is added, bare or in a complex, may bond to spectators, and not if one of its ligands is their like. Any other bond to one counts as another species, and so as another step. Whether such a layer would form, or last at a process's temperature, isn't tested here.", "the_layer_alone_in_rev-vdW-DF2": {"copies_by_their_bonds": {"C to 3 Rh": 6}}, "known_errors": ["Against 9 binding energies of H, O and small molecules on Ru, Rh and Ir, derived from measurements, the mean absolute error was 0.33 eV (29% of the mean size) in rev-vdW-DF2, 0.49 (43%) in r²SCAN+rVV10, 0.33 (29%) in optB88-vdW and 0.29 (25%) in RPBE. In rev-vdW-DF2, all of them were too strong. RPBE's error is mostly that of NH₃ and two alkanes, which it binds too weakly or not at all. In rev-vdW-DF2, 7 differences between them of over 0.2 eV (0.61 on average) were 25% off, and 100% had the right sign. So rev-vdW-DF2 missed our pass mark (0.2 eV and 25%, with differences under 50% off and 85% right in sign). Trends between faces are barely tested. No measured case had a halogen, a precursor or a large ligand, or was on Mo or a compound.", "In all 26 whole reactions that were checked against tabulated enthalpies (of metal halides, carbonyls and RuO₄), all four methods put the way from the gaseous precursor to the film too far uphill, by a mean 1.6 to 1.9 eV a molecule (47% to 57% of the mean size). Their spread doesn't show this error, and how it's shared among the steps is unknown.", "That check is of clean faces. Among spectators only two values were checked, water's binding among O on Ru and CO's barrier to burning among O on Rh (with 0.44 of a layer, against the measured 0.5), and the mean absolute error was 0.18 eV (20% of the mean size) in rev-vdW-DF2, 0.33 (37%) in r²SCAN+rVV10, 0.18 (21%) in optB88-vdW and 0.27 (30%) in RPBE. These are too few for a pass.", "A lower arrangement may exist. A fragment that is no step's reactant has seldom had such a start.", "Of 161 random states and tops on covered faces, a search twice as long from another seed found one lower by over 0.1 eV for 29 (18%), by 1.12 eV at most, and only a higher one for 25. It found one for 1 of the 2 that had none.", "In 14 random cases with no spin in the narrower cells, VASP's r²SCAN+rVV10 gave the saddles' heights over their two ends within 0.008 eV of this program's on average (1.0% of their mean size), and 0.04 eV at worst."], "search": "The learned potential PET-MAD relaxed 56 starts, and then 32 changes to the lowest. Some were set aside, as it bonded to a spectator (9 starts). Another learned potential relaxed the lowest again. DFT relaxed 5 of the proposed structures.", "reaction": "Rh(solid) + CH4(g) + H2O(g) + HCl(g) → RhCl(CO)* + 3.5 H2(g)", "its_energy_eV": {"covered": {"rev-vdW-DF2": 0.8, "r²SCAN+rVV10": 0.68, "optB88-vdW": 0.5, "RPBE": 1.75, "range": "1.25 eV, 134% of their mean size (0.30 eV without RPBE)", "signs": "agree"}, "clean": {"rev-vdW-DF2": 0.42, "r²SCAN+rVV10": 0.37, "optB88-vdW": 0.25, "RPBE": 1.13}}, "rise_from_the_clean_face_eV": {"rev-vdW-DF2": 0.38, "r²SCAN+rVV10": 0.31, "optB88-vdW": 0.25, "RPBE": 0.62, "range": "0.37 eV, 95% of their mean size (0.13 eV without RPBE)", "signs": "agree"}, "in_rev-vdW-DF2": {"bonded": "Rh to 3 Rh; C to 1 Rh; Cl to 1 Rh", "bonded_on_the_clean_face": "Rh to 3 Rh; C to 1 Rh; Cl to 1 Rh", "bonds_to_the_slab_Å": {"Rh1–Rh(s)": [2.51, 2.55, 2.66], "C2–Rh(s)": [2.05], "Cl4–Rh(s)": [2.43]}, "own_bonds_Å": {"Rh1–C2": 1.95, "C2–O3": 1.17, "Rh1–Cl4": 2.33}, "bader_charge_e": -0.26, "bader_charges_e": {"Rh1": 0.34, "C2": 0.83, "O3": -1.05, "Cl4": -0.38}, "work_function_eV": {"the_layer_alone": 6.9, "with_it": 6.45}, "wavenumbers_cm-1": "57 70 90 104 176 184 196 288 370 410 448 1843", "to_the_nearest_spectators_Å": ["O3–O(l) 3.20", "Cl4–C(l) 3.22", "C2–C(l) 3.43"], "structure_Å": "Rh1 0.00 0.00 1.92; C2 -1.78 0.78 2.05; O3 -2.58 1.01 2.89; Cl4 1.97 -1.18 2.31; Rh(s) -0.24 -1.36 -0.18; Rh(s) -1.61 0.93 0.01; Rh(s) 1.09 0.97 -0.17; Rh(s) 2.43 -1.38 -0.07; O(l) -5.69 1.64 2.49; C(l) 5.14 -1.48 1.85; C(l) -1.60 4.11 1.28"}, "run_times": ["a search for a fragment's layers with the learned potential PET-MAD (104 atoms): 1,546 s on 16 vCPUs (AMD EPYC).", "anneals by molecular dynamics, and relaxations with a learned potential, and not DFT (76 atoms): 81 s on one shared H100.", "relaxations with a learned potential, and not DFT, 2 runs (76 to 80 atoms): 2 s each on one shared H100.", "rev-vdW-DF2 relaxation of a slab in our DFT code, 9 runs (76 to 80 atoms): 43 to 377 s each on 16 vCPUs (AMD EPYC, Intel Xeon).", "rev-vdW-DF2 single point on a slab in our DFT code, with a search for lower electronic states, 4 runs (76 to 80 atoms): 33 to 343 s each on 16 vCPUs (AMD EPYC).", "a search for a fragment's poses with the learned potential PET-MAD (68 atoms): 409 s on 16 vCPUs (AMD EPYC).", "a search for a fragment's poses among spectators with the learned potential PET-MAD (80 atoms): 217 s on 16 vCPUs (Intel Xeon).", "r²SCAN+rVV10 single point on a slab in our DFT code, with a search for lower electronic states, 2 runs (76 to 80 atoms): 191 to 203 s each on 16 vCPUs (AMD EPYC, Intel Xeon).", "optB88-vdW single point on a slab in our DFT code, with a search for lower electronic states, 2 runs (76 to 80 atoms): 56 to 81 s each on 16 vCPUs (AMD EPYC, Intel Xeon).", "RPBE single point on a slab in our DFT code, with a search for lower electronic states, 2 runs (76 to 80 atoms): 45 to 150 s each on 16 vCPUs (AMD EPYC, Intel Xeon).", "rev-vdW-DF2 force constants of an adsorbate by finite differences in our DFT code (80 atoms): 728 s on 16 vCPUs (Intel Xeon)."]}